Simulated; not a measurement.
{"film": "amorphous In–Ga–Zn oxide (In:Ga:Zn = 2:1:3)", "defect": "an added H₂ molecule", "series": "H₂ molecules in amorphous In–Ga–Zn oxide (In:Ga:Zn = 2:1:3), from site to site", "method": "Plane-wave PAW DFT in our DFT code, at the one k-point (¼, ¼, ¼) and at the film's own fixed lattice. r²SCAN found the structures, with the middle of a smooth cutoff at 330 eV in the searches and then at 540 eV. HSE06, DD-PBE0 and HISS are single points at those structures, at 510 eV. DD-PBE0 has 1/ε∞ = 0.26 of exact exchange, by the film's calculated ε∞, and HISS is a double range-separated hybrid. An even number of electrons was relaxed without spin, and then tested for a lower magnetic state in r²SCAN, but in the hybrids only at saddles with a narrow gap. \"HSE06, relaxed\" is no single point, but has each structure converged again in HSE06. At each charge DFT relaxed starting structures about the site, and for a full shell that stayed there a learned potential proposed more. The lowest form at the site was taken, which needn't be the lowest in the cell. Where hops were searched, it then settled, step by step, into any lower minimum that it reaches with its electrons kept, either over less than 0.2 eV or, if that minimum is no hop away, by a way no higher than its lowest hop. Values are for the settled form unless they say otherwise. Only intact H₂ was searched, and a split pair may lie lower. Its turning is treated as a harmonic vibration, which is crude in a wide void. A formation energy has the Fermi level at the conduction edge, counts O from ½O₂ and H from ½H₂ at rest, and has Kumagai and Oba's correction for a charge's images. A level (q/q′) is the Fermi level at which those charges tie. Levels are counted from the same method's conduction edge in the perfect cell, with its atoms at rest, so a negative one is in the gap and a positive one in the band. That edge is at Γ, from a 2×2×2 mesh. Electrons that spread over more than a quarter of the atoms are the band's, and give no value. Atoms' shares and charges, lengths and harmonic wavenumbers are r²SCAN's. A free energy adds the ideal gas and three modes for each atom that comes or goes, and no other change in the film's vibrations or edges. To see whether the glass itself had relaxed, each full shell's form was undone, with any missing O put back in the best of up to 25 holes. A form one hop away wasn't, and may include such a gain. It's the end of one of the lowest few hops, and others may end lower. In, Ga and Zn count as bonded to O within 2.65, 2.35 and 2.5 Å, and to H within 2.45, 2.2 and 2.25. A bond to O is broken or made if it passes that by 0.15 Å on both sides. Coordinates are in Å from the O, the vacant site, the H or the middle of two H.", "film's_making": "The film is modelled by 7 cubic, periodic and stoichiometric cells of 162 atoms, with no surface and no hydrogen of their own. A learned potential cooled each from a melt, at 10 K/ps from 1,900 to 700 K, at no pressure. 3 more of this film's cells were dropped for beginning to crystallise. r²SCAN relaxed the cells to zero pressure, though a cube keeps a shear stress of about 1 GPa, and aged them: it put a vacancy (neutral, and +2) or a proton at each O, or a hydride beside each metal atom, relaxed, undid that and relaxed again, and kept any form that was over 0.04 eV lower with no O–O or metal–metal bond. A wider search can still find lower ones. A sputtered or ALD film isn't made so, and its structure may differ.", "known_errors": "At 34 sites r²SCAN's search was repeated with twice the effort and another seed. Of their 60 forms, 49 kept their energy within 0.05 eV. Seven came out lower, by up to 0.4 eV (about 30% of r²SCAN's gap), and four higher, by up to 0.75. Forms in five compositions were relaxed again in cells eight times as large, in r²SCAN at the lower cutoff and with no new search. Some bare vacancies then gave their electrons to the band, and fell by 0.4 to 1.5 eV (30% of r²SCAN's gap or more), so the small cell can hold forms that a film wouldn't. They were all three neutral ones whose filled level lay within 0.3 eV of the conduction edge, three of 13 from there to 0.7, and seven of nine at +1 within 0.6, but none of 13 deeper forms. With electrons kept at the defect, 39 levels moved by 0.05 eV (root mean square; 4% of that gap), and 81 formation energies by 0.06, but 20 others, in which more than five atoms move over 0.5 Å, by 0.18 (15%). At the same structures, 16 r²SCAN levels differed in VASP by 0.04 eV, and 40 formation energies by 0.07 (root mean squares; 3 and 5% of the gap). From each method's conduction edge, 29 levels lay on average 0.57 eV higher in r²SCAN than in the RPA with G₀W₀'s edge, and 0.40 higher in HSE06 (19 and 14% of G₀W₀'s gap). DD-PBE0's and HISS's differed from the RPA's by 2 and 5% of it (root mean squares), though their gaps are 17% wider.", "lab_check": "We found no measured energy of H₂ in such a film, so that is unchecked. In crystalline ZnO, r²SCAN's harmonic H–H stretch was 1.4% under the one that measured lines imply.", "cell": {"atoms": "In24 Ga12 Zn36 O90", "side_Å": 12.71, "film's_density_g/cm³": 6.06}, "site": "cell 5, site 91, an O that was chosen beside its cell's widest void", "cell's_gap_eV": {"r²SCAN": 1.19, "HSE06": 2.26, "DD-PBE0": 3.05, "HISS": 3.2, "HSE06, relaxed": 2.31}, "charges": [{"charge": "0", "starting_structures": "33, of which 6 went to another place or bonding", "hydrogen_is": "H₂", "hydrogen": [{"nearest_O_Å": 2.122, "its_metals": "Zn at 2.23 Å (3 O)", "other_H_Å": 0.753, "Bader_charge_e": 0.02}, {"nearest_O_Å": 2.53, "its_metals": "Zn at 2.23 Å (3 O)", "other_H_Å": 0.753, "Bader_charge_e": -0.03}], "from_the_chosen_site_Å": 2.77, "film's_change": {"furthest_move": "O by 0.16 Å"}, "atoms_within_3.5_Å_xyz": "H -0.33 -0.18 -0.06; H 0.33 0.18 0.06; Zn -0.46 0.17 2.14; O -1.82 -0.99 -1.32; O 2.68 -0.64 -0.36; O 0.53 0.26 -2.74; Ga -1.39 0.48 -2.40; O -0.93 1.91 1.88; O 1.54 0.32 2.37; O 0.74 -2.70 0.62; O -1.06 2.20 -1.67; Zn 2.32 1.59 1.11; O 1.75 2.46 -0.57; Zn -1.54 2.70 0.32; In 2.28 -1.55 1.55; In -0.92 -2.95 -0.85; In 1.99 -1.20 -2.25; O -0.80 -1.50 2.90", "H's_wavenumbers_cm⁻¹": [4207, 634, 589, 452, 351, 303], "formation_energy_eV": {"r²SCAN": 0.19, "HSE06": 0.31, "DD-PBE0": 0.3, "HISS": 0.27, "HSE06, relaxed": 0.31}, "a_lower_form_one_hop_away": {"hop": "from H₂ to one H on metal and a hydroxyl", "barrier_in_r²SCAN_eV": 0.41, "formation_energy_eV": {"r²SCAN": 0.09, "HSE06": 0.2, "DD-PBE0": 0.18, "HISS": 0.18, "HSE06, relaxed": 0.21}}, "to_add_for_a_free_energy_eV": {"for its H, against 0.05 bar of H₂": {"100 °C": 0.61, "250 °C": 0.82, "400 °C": 1.03}}}], "note_on_the_runs": "A run of rough relaxations has up to four, with the time of all and the steps of the longest.", "run_times": ["rough r²SCAN relaxations of a search, in our DFT code, 11 runs (162 to 164 atoms): 36 to 462 s each on 8 vCPUs (AMD EPYC).", "relaxations with a learned potential, and not DFT (164 atoms): 7 s on one shared H100.", "r²SCAN relaxation and single point, in our DFT code, 2 runs (162 to 164 atoms): 380 to 1,463 s each on 8 vCPUs (Intel Xeon).", "single points in HSE06, DD-PBE0, HISS, with the search for lower states, in our DFT code (164 atoms): 55 s on one H100.", "HSE06 relaxation and single point, in our DFT code (164 atoms): 24 s on one H100.", "r²SCAN force constants by finite differences, in our DFT code (164 atoms): 384 s on 8 vCPUs (Intel Xeon).", "the molecule H₂ in each method, in our DFT code (2 atoms): 46 s on one H200.", "single points in HSE06, DD-PBE0, HISS, with the search for lower states, in our DFT code (162 atoms): 1,589 s on 16 vCPUs (Intel Xeon).", "HSE06 relaxation and single point, in our DFT code (162 atoms): 527 s on 16 vCPUs (Intel Xeon).", "single points in r²SCAN, HSE06, DD-PBE0, HISS, with the search for lower states, in our DFT code (162 atoms): 7,338 s on 32 vCPUs (Intel Xeon).", "single points in HSE06, with the search for lower states, in our DFT code (162 atoms): 39 s on one H100."]}